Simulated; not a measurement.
{"formula": "BaSeS", "space_group": "Cccm", "property": "relaxed structure and formation energy", "method": {"name": "r²SCAN+rVV10", "program": "dft"}, "notes": ["A learned potential took the relaxation's first steps, and DFT finished it. No distortion of lower symmetry was looked for, except any that an order of spins or orbitals brings, so the crystal may be unstable against one.", "The hull is built from a list of measured and predicted phases of these elements, in the same method. Most of those were relaxed by a learned potential and then loosely by DFT, which in a few left the potential's cell as it was.", "A label such as Ba1 counts that element's sites, in the structure's order.", "The formation energy is relative to bcc Ba, trigonal Se and orthorhombic S₈.", "Our list of phases has no other structure of this formula, so none was compared."], "caution": "Some of these results are doubtful; see the notes after them.", "values": {"formation_energy_eV_per_atom": -1.585, "energy_above_hull_meV_per_atom": 91, "cohesive_energy_eV_per_atom": 4.25, "band_gap_eV": 0.98, "gap_is_direct": false, "least_direct_gap_eV": 1.25, "density_g_per_cm3": 4.5, "volume_Å3_per_atom": 30.53, "magnetic_order": "none", "dimensions_of_bonding": 3, "is_polar": false, "nearest_neighbours_Å": {"Se–S": 2.49, "Ba–S": 3.16}, "neighbours": {"Ba1": "4 S at 3.19 Å and 4 Se at 3.41 Å", "Ba2": "4 S (2 at 3.16 and 2 at 3.21 Å) and 4 Se (2 at 3.27 and 2 at 3.34 Å)", "Se1": "2 S at 2.56 Å (180° apart) and 4 Ba at 3.34 Å", "Se2": "2 S at 2.49 and 2.62 Å (177° apart) and 4 Ba (2 at 3.27 and 2 at 3.41 Å)", "S1": "2 Se at 2.62 Å (180° apart) and 4 Ba at 3.19 Å", "S2": "2 Se at 2.49 and 2.56 Å (123° apart) and 4 Ba (2 at 3.16 and 2 at 3.21 Å)"}, "lowest_mixture_of_other_formulas": [{"formula": "BaS", "space_group": "Fm-3m", "share_of_atoms": 0.333, "formation_energy_eV_per_atom": -2.448, "structure_is_from": "the Materials Project"}, {"formula": "BaSe3", "space_group": "P-42_1m", "share_of_atoms": 0.333, "formation_energy_eV_per_atom": -1.266, "structure_is_from": "the Materials Project"}, {"formula": "BaSeS2", "space_group": "P-42_1m", "share_of_atoms": 0.333, "formation_energy_eV_per_atom": -1.312, "structure_is_from": "OQMD"}], "energy_above_that_mixture_meV_per_atom": 91}, "structure": {"cell": {"a": 4.678, "b": 27.133, "c": 8.661}, "sites": [["Ba", "4a", 0, 0, 0.25], ["Ba", "8h", 0, 0.3335, 0.25], ["Se", "4e", 0.25, 0.25, 0], ["Se", "8l", 0.2468, 0.4132, 0], ["S", "4d", 0, 0.5, 0], ["S", "8l", 0.0069, 0.8333, 0]], "relaxed_in": "r²SCAN+rVV10", "before_relaxation": {"source": "a calculated one from the Alexandria database", "space_group": "Cccm", "cell": {"a": 4.755, "b": 27.348, "c": 8.783}, "sites": [["Ba", "4a", 0, 0, 0.25], ["Ba", "8h", 0, 0.3335, 0.25], ["Se", "4e", 0.25, 0.25, 0], ["Se", "8l", 0.2456, 0.4129, 0], ["S", "4d", 0, 0.5, 0], ["S", "8l", 0.0058, 0.8333, 0]]}}, "notes_on_the_results": {"notes": ["Through its 4 S, each Ba shares edges with 4 Ba, and corners with 4 Ba (Ba–S–Ba 179 to 180°). That count leaves out Se.", "No moments survive from a start with parallel spins.", "The band gap is indirect, from Γ to the zone-boundary point k = (0, 1, 0). At their nearest, the two edges' k-points lie 0.23 Å⁻¹ apart. The least direct gap lies at a point near k = (0, 0.89, 0). Here k is in the reciprocal axes of the conventional cell.", "At its size, the gap in r²SCAN+rVV10 is typically 20 to 40% too narrow, by our tests, and can be under half the real one."], "on_the_method": {"known_error": "On compounds with a large volume per atom in our tests, it missed measured formation enthalpies by 0.06 eV per atom and volumes by 1.7% on average. Its competing phases and elements may have used any of our builds. Put on one zero, their energies agreed within 0.13 meV per atom in nine of ten, but about one magnetic run in fifty ended in another state."}}, "run_times": {"relaxation_and_ground_state": ["The learned potential PET-MAD, first guess at the structure, which DFT may not use (18 atoms): 17 s on 4 vCPUs (AMD EPYC).", "r²SCAN+rVV10 single point (18 atoms, 20 k-points, spin-polarised): 21 s on 4 vCPUs (AMD EPYC).", "r²SCAN+rVV10 single point (18 atoms, 135 k-points): 14 s on 16 vCPUs (AMD EPYC).", "r²SCAN+rVV10 relaxation (18 atoms, 20 k-points, 7 steps): 16 s on 16 vCPUs (AMD EPYC).", "r²SCAN+rVV10 single point with band energies, 2 runs (18 atoms, 20 k-points): 16 s (bands at 41 k-points) and 19 s (bands at 65 k-points) on 16 vCPUs.", "r²SCAN+rVV10 single point with band energies (18 atoms, 20 k-points, bands at 10 k-points): 22 s on 4 vCPUs (AMD EPYC).", "Together these used 21 vCPU-minutes."]}}